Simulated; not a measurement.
{"formula": "Sr2Ir12Si7", "space_group": "P-3", "property": "optical response and colour of a metal", "method": {"name": "r²SCAN", "program": "dft", "known_error": "In our tests on 21 metals, its reflectance near 633 nm missed the measured one by 4 percentage points in the median, but by 19 to 28 in copper, TiN and AuAl₂, and in an earlier test by 38 in VN."}, "notes": ["The spectrum is that of independent particles, without local fields or spin–orbit coupling. The free electrons' damping isn't calculated, but taken as 0.1 eV. The transitions between bands are smeared by 0.1 eV, and their lifetimes, which would smooth peaks and dips, are left out.", "A reflectance is a flat surface's at normal incidence, and the colour is that of its mirror reflection in daylight. They and ε are means over polarisations. The film is free-standing and has that mean ε, and the sunlight is AM1.5G. The sphere is far smaller than the wavelength, and a value for a range is a mean over photon energy.", "The lowest plasmon is taken as the first energy at which ε₁ rises through zero with an ε₂ under 2, or under 5 if that zero is sharp. The strongest peak of energy loss can lie far higher. Over 8 eV ε₁ often grazes zero, so the plasmon can be many eV wide, and another zero could have counted. Its energy hasn't been tested against measurement."], "caution": "The crystal's structure or ground state is in some doubt; see the notes after the results.", "values": {"unscreened_plasma_energy_of_free_electrons_eV": 2.46, "least_unscreened_plasma_energy_over_polarisations_eV": 1.87, "polarisation_of_plasmon_and_onset": "along c", "lowest_plasmon_eV": 20.68, "interband_onset_eV": null, "reflectance_percent": {"450 nm": 49, "550 nm": 52, "633 nm": 55, "650 nm": 56}, "permittivity_at_633_nm": {"ε1": 0.91, "ε2": 23}, "interband_ε2": {"0.5 eV": 58, "0.75 eV": 37, "1 eV": 26, "1.25 eV": 31, "1.5 eV": 31, "2 eV": 22, "3 eV": 15, "5 eV": 8.0}, "colour_CIELAB": {"L*": 77, "a*": 1, "b*": 3, "C*": 3}, "sunlight_absorbed_by_an_opaque_piece_percent": 45, "daylight_through_a_10_nm_film_percent": 23, "width_of_hyperbolic_range_eV": 0.0, "absorption_of_a_small_sphere_in_water_um2_per_um3": {"400 to 700 nm": 14, "700 to 1350 nm": 4.2}, "mean_interband_ε2_from_800_to_2500_nm": 34}, "structure": {"cell": {"a": 9.754, "c": 3.907}, "sites": [["Sr", "2d", "1/3", "2/3", 0.2489], ["Ir", "6g", 0.0564, 0.4381, 0.7487], ["Ir", "6g", 0.1144, 0.2571, 0.2468], ["Si", "1a", 0, 0, 0], ["Si", "6g", 0.1111, 0.7095, 0.7491]], "relaxed_in": "r²SCAN", "starting_structure": "a guess, made by putting other elements into another crystal's structure, and relaxing or resizing it with learned potentials"}, "ground_state": {"method": "r²SCAN", "program": "dft", "energy_above_hull_meV_per_atom": 0, "magnetic_order": "none"}, "notes_on_the_results": {"notes": ["The free electrons' plasma energy is 2.46 eV (1.9 across c and 3.3 along c). The plasmon is given for light polarised along c, where the crystal conducts best. That polarisation's ε₁ first rises through zero at 0.72 eV, but with an ε₂ of 30 that is too damped to count as a plasmon. The lowest zero that is sharp, or has little loss, is the plasmon at 20.68 eV.", "For light polarised along c, the ε₂ of the transitions between bands is already over 1 at 0.3 eV, the lowest energy that is looked at, so no onset is given. A clear window, in which it stays under 1 just above the plasmon, is looked for only where the plasmon lies under 5 eV.", "At 633 nm, by axis, ε is 1.7 + 24i across c and −0.62 + 21i along c.", "The absorption of a small sphere of it in water has no strong, clear peak between 0.5 and 5 eV, but rises to 46 μm² per μm³ by 5 eV. The sphere's plasmon needs ε₁ near −3.5 and a small ε₂.", "From 2.96 eV to 4.07 eV, ε₁ is negative for one polarisation and positive for another, and that is the widest of several such stretches. But to count as hyperbolic it has to be larger in size than ε₂ in both, and no such range is 0.05 eV wide. Within that stretch it comes nearest at 3.76 eV, where ε is −1.1 + 10i across c and 1.2 + 9.9i along c.", "The remaining notes are on the crystal's structure and ground state.", "Learned potentials relaxed some other structures of this formula and put them higher, and DFT didn't calculate them, so one may still be lower."]}, "run_times": {"this_property": ["r²SCAN single point with independent-particle optics (21 atoms, 192 k-points, 296 bands, k·p interpolation between the k-points): 2.1 min on 16 vCPUs (Intel Xeon)."]}}